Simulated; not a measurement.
{"material": "ZrSSe on PtTe₂", "family": "stacked monolayers of transition-metal dichalcogenides", "design": {"first": "PtTe2", "second": "ZrSSe"}, "what": "The band offsets of one monolayer on another. The barrier for an electron is the second sheet's conduction edge less the first's, and for a hole the first's valence edge less the second's. Where a sheet's two faces are of different elements, the one named last faces the other sheet. A polar sheet's free structure may be given either way up. No sheet's stability was tested. Structures are Cartesian, in Å.", "method": "Each free sheet is relaxed in r²SCAN+rVV10 within its structure type, after a rough relaxation in PBEsol. Its band edges against the vacuum are HSE06's, with r²SCAN's shift by spin–orbit coupling. A slightly strained common cell, relaxed in r²SCAN+rVV10, adds the dipole that joining makes. It stands for a twisted or incommensurate stack, on which the spacing and binding depend. The sheets' mixing of states and screening of each other are left out, as are excitons, and an alloy is one ordered cell. All is in VASP, without spin polarisation.", "check_against_measurements": {"summary": "Five measured barriers for electrons, all between dichalcogenides of Mo, W or Pt, were missed by 0.07 eV on average, and the difference between two that share a sheet by 0.13 eV, against 0.29 for predicting no change. Three are differences of excitons' energies that neglect their binding, so are probably too small (Baranowski 2017, Catanzaro 2023, Zhao 2024), one is converted from a valence offset (Li 2021, with Goryca 2019's gaps), and the only one from tunnelling spectra was missed by 0.26 eV (Zhang 2025). No polar sheet, no sheet of Zr, Hf or Pd, and no gap or binding energy was checked.", "properties": {"barrier for electrons": {"bar": "missed, with only five measured junctions and four independent changes, where it asks for six of each (their error in a change was 0.13 eV, against 0.29 for predicting none)", "least_change_taken_as_resolved": "0.3 eV"}}, "failed": {"barrier for holes": "an error in a change of 1.12 eV, against a bar of 0.35 and 1.07 for predicting no change, mostly through three doubtful measurements among nine"}}, "caution": "Some of these results are doubtful; see the notes after them.", "first": {"name": "PtTe2", "formula": "PtTe2", "structure_type": "octahedra, like CdI₂", "edges_against_the_facing_vacuum_eV": {"r2SCAN": {"valence": -4.886, "conduction": -4.085}, "HSE06": {"valence": -4.987, "conduction": -3.945}, "HSE06_with_spin_orbit_shift": {"valence": -4.587, "conduction": -3.94}}, "edges_in_this_cell's_zone": ["Γ", "0.79 Å⁻¹ from Γ"], "gap_eV": 0.646, "least_direct_gap_eV": 1.376, "vacuum_rise_from_far_to_facing_side_eV": 0.0, "before_relaxing": {"symbols": ["Te", "Pt", "Te"], "cell": [[3.9182, 0.0, 0.0], [-1.9591, 3.393261, 0.0], [0.0, 0.0, 17.092035]], "positions": [[0.0, 2.262174, 7.0], [0.0, 0.0, 8.546017], [1.9591, 1.131087, 10.092035]]}, "relaxed": {"symbols": ["Te", "Pt", "Te"], "cell": [[3.96068, 0.0, 0.0], [-1.98034, 3.43005, 0.0], [0.0, 0.0, 16.809308]], "positions": [[-0.0, 2.2867, 7.0], [-0.0, 0.0, 8.404654], [1.98034, 1.14335, 9.809308]]}}, "second": {"name": "ZrSSe", "formula": "ZrSeS", "structure_type": "octahedra, like CdI₂", "edges_against_the_facing_vacuum_eV": {"r2SCAN": {"valence": -6.253, "conduction": -5.174}, "HSE06": {"valence": -6.505, "conduction": -5.016}, "HSE06_with_spin_orbit_shift": {"valence": -6.389, "conduction": -5.012}}, "edges_in_this_cell's_zone": ["Γ", "M"], "gap_eV": 1.376, "least_direct_gap_eV": 1.981, "vacuum_rise_from_far_to_facing_side_eV": 0.084, "before_relaxing": {"symbols": ["S", "Zr", "Se"], "cell": [[3.6751, 0.0, 0.0], [-1.83755, 3.18273, 0.0], [0.0, 0.0, 17.151943]], "positions": [[-0.0, 2.12182, 7.0], [0.0, 0.0, 8.450097], [1.83755, 1.06091, 10.151943]]}, "relaxed": {"symbols": ["S", "Zr", "Se"], "cell": [[3.73564, 0.0, 0.0], [-1.86782, 3.235159, 0.0], [0.0, 0.0, 17.006284]], "positions": [[-0.0, 2.156773, 7.0], [-0.0, 0.0, 8.38677], [1.86782, 1.078386, 10.006284]]}}, "alignment": "type III, with the conduction edge of ZrSSe 0.03 eV below the valence edge of PtTe₂", "barriers_from_first_into_second_eV": {"electron": -0.673, "hole": 1.403}, "stack": {"principal_strains": [[-0.0091, -0.0091], [0.0094, 0.0094]], "spacing_A": 3.515, "rigid_binding_meV_per_A2": 14.94, "rise_of_second_sheet_by_the_dipole_eV": 0.399, "before_relaxing": {"symbols": ["Te", "Pt", "Te", "Te", "Pt", "Te", "Te", "Pt", "Te", "Te", "Pt", "Te", "Te", "Pt", "Te", "Te", "Pt", "Te", "Te", "Pt", "Te", "Te", "Pt", "Te", "Te", "Pt", "Te", "Te", "Pt", "Te", "Te", "Pt", "Te", "Te", "Pt", "Te", "S", "Zr", "Se", "S", "Zr", "Se", "S", "Zr", "Se", "S", "Zr", "Se", "S", "Zr", "Se", "S", "Zr", "Se", "S", "Zr", "Se", "S", "Zr", "Se", "S", "Zr", "Se", "S", "Zr", "Se", "S", "Zr", "Se", "S", "Zr", "Se", "S", "Zr", "Se"], "cell": [[13.595201, 0.0, 0.0], [-6.797601, 11.773788, 0.0], [0.0, 0.0, 23.244592]], "positions": [[-1.132934, 9.81149, 7.0], [-3.3988, 9.81149, 8.404654], [-2.265867, 7.849192, 9.809308], [-1.132934, 5.886894, 7.0], [-3.3988, 5.886894, 8.404654], [-2.265867, 3.924596, 9.809308], [2.265867, 7.849192, 7.0], [-0.0, 7.849192, 8.404654], [1.132933, 5.886894, 9.809308], [5.664667, 9.81149, 7.0], [3.3988, 9.81149, 8.404654], [4.531733, 7.849192, 9.809308], [2.265867, 3.924596, 7.0], [-0.0, 3.924596, 8.404654], [1.132933, 1.962298, 9.809308], [5.664667, 5.886894, 7.0], [3.3988, 5.886894, 8.404654], [4.531733, 3.924596, 9.809308], [-4.531734, 7.849192, 7.0], [6.7976, 7.849192, 8.404654], [7.930534, 5.886894, 9.809308], [2.265867, 0.0, 7.0], [0.0, 0.0, 8.404654], [-5.664667, 9.81149, 9.809308], [5.664667, 1.962298, 7.0], [3.3988, 1.962298, 8.404654], [4.531734, 0.0, 9.809308], [9.063467, 3.924596, 7.0], [6.7976, 3.924596, 8.404654], [7.930534, 1.962298, 9.809308], [9.063467, 0.0, 7.0], [6.7976, 0.0, 8.404654], [1.132933, 9.81149, 9.809308], [-1.132933, 1.962298, 7.0], [10.1964, 1.962298, 8.404654], [11.329334, 0.0, 9.809308], [9.722062, 1.377568, 16.244592], [11.290739, 2.887028, 14.857822], [9.19917, 3.490812, 13.238308], [7.1076, 4.094596, 16.244592], [8.676277, 5.604056, 14.857822], [6.584708, 6.20784, 13.238308], [6.061815, 0.471892, 16.244592], [7.630493, 1.981352, 14.857822], [5.538924, 2.585136, 13.238308], [4.493138, 6.811624, 16.244592], [6.061815, 8.321084, 14.857822], [3.970246, 8.924868, 13.238308], [3.447354, 3.18892, 16.244592], [5.016031, 4.69838, 14.857822], [2.924462, 5.302164, 13.238308], [-4.396031, 11.340004, 16.244592], [3.970246, 1.075676, 14.857822], [1.878677, 1.67946, 13.238308], [1.878677, 9.528652, 16.244592], [3.447354, 11.038112, 14.857822], [1.355785, 11.641896, 13.238308], [0.832892, 5.905948, 16.244592], [2.401569, 7.415408, 14.857822], [0.31, 8.019192, 13.238308], [-0.212893, 2.283244, 16.244592], [1.355785, 3.792704, 14.857822], [-0.735785, 4.396488, 13.238308], [5.538923, 10.434328, 16.244592], [0.31, 0.17, 14.857822], [11.813632, 0.773784, 13.238308], [-1.78157, 8.622976, 16.244592], [-0.212893, 10.132436, 14.857822], [-2.304462, 10.73622, 13.238308], [10.767846, 5.000272, 16.244592], [-1.258677, 6.509732, 14.857822], [-3.350246, 7.113516, 13.238308], [8.153385, 7.7173, 16.244592], [-3.873139, 9.22676, 14.857822], [7.630493, 9.830544, 13.238308]]}, "relaxed": {"symbols": ["Te", "Pt", "Te", "Te", "Pt", "Te", "Te", "Pt", "Te", "Te", "Pt", "Te", "Te", "Pt", "Te", "Te", "Pt", "Te", "Te", "Pt", "Te", "Te", "Pt", "Te", "Te", "Pt", "Te", "Te", "Pt", "Te", "Te", "Pt", "Te", "Te", "Pt", "Te", "S", "Zr", "Se", "S", "Zr", "Se", "S", "Zr", "Se", "S", "Zr", "Se", "S", "Zr", "Se", "S", "Zr", "Se", "S", "Zr", "Se", "S", "Zr", "Se", "S", "Zr", "Se", "S", "Zr", "Se", "S", "Zr", "Se", "S", "Zr", "Se", "S", "Zr", "Se"], "cell": [[13.595201, 0.0, 0.0], [-6.797601, 11.773788, 0.0], [0.0, 0.0, 23.346845]], "positions": [[-1.131697, 9.810877, 7.001356], [-3.396972, 9.811847, 8.42593], [-2.259558, 7.852085, 9.851726], [-1.132172, 5.888025, 7.000508], [-3.398754, 5.887294, 8.427531], [-2.26715, 3.925062, 9.853797], [2.26534, 7.848167, 7.0], [0.000867, 7.849474, 8.426946], [1.130885, 5.888221, 9.856502], [5.664195, 9.810621, 7.002223], [3.3983, 9.810145, 8.426677], [4.532325, 7.843446, 9.850504], [2.264479, 3.925616, 7.001172], [-0.001312, 3.926083, 8.426523], [1.126639, 1.966148, 9.844272], [5.66366, 5.886881, 7.002773], [3.398044, 5.885824, 8.427092], [4.528985, 3.927631, 9.854213], [-4.530711, 7.849582, 7.002479], [6.79745, 7.847227, 8.426536], [7.935548, 5.886096, 9.852036], [2.265781, 0.000307, 7.002521], [-0.000883, 0.000265, 8.425596], [-5.661208, 9.811048, 9.838029], [5.664167, 1.962208, 7.00378], [3.398976, 1.963184, 8.426938], [4.532336, 0.005544, 9.847681], [9.063952, 3.925085, 7.00393], [6.797568, 3.924148, 8.428903], [7.929493, 1.961529, 9.855678], [9.063672, -0.001318, 7.002888], [6.799053, 0.000472, 8.42793], [1.133601, 9.808462, 9.855261], [-1.133022, 1.962958, 7.002495], [10.195466, 1.963211, 8.428098], [11.325509, -0.00615, 9.845785], [9.720395, 1.377452, 16.345113], [11.291719, 2.888127, 14.974839], [9.19897, 3.491418, 13.358018], [7.109421, 4.093909, 16.343277], [8.675747, 5.605609, 14.975797], [6.580169, 6.208713, 13.363907], [6.062413, 0.472881, 16.345216], [7.630381, 1.980861, 14.97713], [5.539987, 2.583483, 13.360238], [4.492508, 6.811427, 16.345051], [6.062593, 8.322475, 14.972874], [3.96619, 8.929728, 13.366052], [3.449696, 3.190942, 16.345415], [5.014187, 4.698313, 14.975643], [2.925863, 5.303031, 13.357894], [-4.394098, 11.340497, 16.346208], [3.968758, 1.073725, 14.975638], [1.88432, 1.678639, 13.37462], [1.876402, 9.529776, 16.344465], [3.44982, 11.037964, 14.974619], [1.355813, 11.642333, 13.359553], [0.834291, 5.905979, 16.345203], [2.402241, 7.414289, 14.973086], [0.308938, 8.017375, 13.356481], [-0.213482, 2.284932, 16.344275], [1.355103, 3.790812, 14.973977], [-0.731284, 4.397403, 13.360168], [5.537268, 10.435033, 16.346845], [0.310415, 0.169221, 14.972376], [11.816203, 0.779412, 13.372421], [-1.780094, 8.620236, 16.344859], [-0.212292, 10.131757, 14.975564], [-2.303627, 10.730658, 13.369899], [-2.82739, 5.000185, 16.345172], [-1.259246, 6.510617, 14.974274], [-3.35328, 7.109639, 13.364457], [8.153122, 7.714716, 16.346261], [-3.87476, 9.227726, 14.973745], [7.62697, 9.830192, 13.382518]]}}, "notes_on_the_results": {"warnings": ["Whatever its alignment is said to be, the junction has next to no gap, by HSE06's or r²SCAN's edges or at the k-points of the strained stack. Electrons can then cross between the sheets, which the stack's coarse k-mesh counts badly, so the dipole, the barriers and the type of alignment are unreliable."]}, "run_times": ["r²SCAN+rVV10 relaxation of a free sheet in VASP, on 8×8 k-points (3 atoms): 242 s on 16 vCPUs (AMD EPYC).", "r²SCAN and HSE06 bands of a free sheet in VASP, on 12×12 k-points, 2 runs (3 atoms): 125 to 158 s each on 16 vCPUs (Intel Xeon).", "r²SCAN bands of a free sheet with spin–orbit coupling in VASP, on 24×24 k-points, 2 runs (3 atoms): 163 to 272 s each on 16 vCPUs (AMD EPYC, Intel Xeon).", "r²SCAN+rVV10 relaxation of a free sheet in VASP, on 9×9 k-points (3 atoms): 398 s on 16 vCPUs (AMD EPYC).", "r²SCAN+rVV10 search for the stack's spacing in VASP, on 2×2 k-points (75 atoms): 2,474 s on 60 vCPUs (AMD EPYC).", "r²SCAN+rVV10 relaxation of the stack in VASP, on 2×2 k-points (75 atoms): 1,377 s on 60 vCPUs (AMD EPYC).", "r²SCAN+rVV10 energy and dipole of the stack in VASP, on 2×2 k-points (75 atoms): 799 s on 60 vCPUs (AMD EPYC).", "r²SCAN+rVV10 energy and dipole of the stack's lower sheet in VASP, on 2×2 k-points (36 atoms): 1,675 s on 60 vCPUs (AMD EPYC).", "r²SCAN+rVV10 energy and dipole of the stack's upper sheet in VASP, on 2×2 k-points (39 atoms): 629 s on 60 vCPUs (AMD EPYC)."]}